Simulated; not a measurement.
{"formula": "Fe3Rh2Pd", "space_group": "P4/mmm", "property": "magnetocrystalline anisotropy and orbital moments", "method": {"name": "r²SCAN with spin–orbit coupling, in the projected form, by second variation, summed by tetrahedra", "program": "dft", "known_error": "On 20 ferromagnetic metals in our tests, given their measured structures and orders, it had the measured easy direction for 16 and the anisotropy constant within a factor of two for 10, but another order can reverse its sign. r²SCAN has no unique form for spins that can tilt. On 60 random magnets with small cells, in the DFT code but with smearing, older PAW data and coarser k-meshes, the spin–orbit part in its multicollinear form, which we trust less, differed from the projected form's by a median of 21%, and had the other sign for 6. In the projected form, second variation came within 10% of self-consistent runs for 56 of the 58 of those that had both."}, "notes": ["The anisotropy field is 2K/M, the magnetic hardness is √(K/μ₀M²), and the bound on the energy product is for a coercivity as large as that field.", "The anisotropy is for 0 K, and includes the dipolar energy. We haven't tested the orbital moments against measurements.", "An element's sites are numbered as they come in the structure.", "The remaining notes are on the crystal's structure and ground state.", "r²SCAN puts the magnetic metals Cr, Fe and Co too low in energy beside many of their compounds, so one that has been made can seem unstable, most of all where that element is among its competing phases.", "r²SCAN can give a metal moments that are too large, or that the real one lacks, and can choose the wrong order."], "caution": "The crystal's structure or ground state is in some doubt; see the notes after the results.", "structure": {"cell": {"a": 2.877, "c": 9.876}, "sites": [["Fe", "1a", 0, 0, 0], ["Fe", "2g", 0, 0, 0.3237], ["Rh", "2h", 0.5, 0.5, 0.1605], ["Pd", "1d", 0.5, 0.5, 0.5]], "relaxed_in": "r²SCAN", "starting_structure": "a calculated one from the Alexandria database"}, "values": {"anisotropy_constant_MJ_per_m3": 0.42, "anisotropy_energy_meV_per_magnetic_atom": 0.071, "easy_axis": "c", "direction_is_clear_of_the_k_point_error": true, "anisotropy_field_T": 0.6, "magnetic_hardness_parameter": 0.41, "bound_on_the_energy_product_kJ_per_m3": 550, "spin_magnetisation_T": 1.75, "orbital_moments_μB": {"spins along c": {"Fe1": 0.066, "Fe2": 0.068, "Rh": 0.067, "Pd": 0.042}, "spins along a": {"Fe1": 0.065, "Fe2": 0.066, "Rh": 0.064, "Pd": 0.034}}}, "ground_state": {"method": "r²SCAN", "program": "dft", "energy_above_hull_meV_per_atom": 54, "magnetic_order": "ferromagnetic", "kind_of_order_is_decided_in_this_method": false}, "notes_on_the_results": {"notes": ["Spin–orbit coupling is added to the collinear state by second variation. In r²SCAN the spin moments within atomic spheres are Fe1 3.40, Fe2 3.40, Rh 1.02, Pd 0.39 μB. The magnetic atoms are taken to be those of Fe1 and Fe2.", "The easy axis is c. Spins at right angles to it, along a, cost 0.071 meV per magnetic atom more, so K = 0.42 MJ/m³, to within about 0.03 from the k-points and how they are summed.", "In meV per magnetic atom, the energy along a less that along c is made of +0.101 from spin–orbit coupling in second variation with smearing, −0.011 from removing the smearing and −0.019 from the dipolar fields between the atoms (without a sample's shape). Half the change in each element's spin–orbit energy is Fe −0.074, Rh +0.206, Pd −0.033. That splits what two elements cause together equally between them, and would add up to the first part if second order were exact.", "Orbital moments are means over a site's atoms, projected on orthogonalised (Löwdin) atomic orbitals, in second variation, and positive where parallel to the atom's spin.", "The dipolar part is summed over the spin density of the run without spin–orbit coupling. It leaves out each atom's field on itself, taking an atom to be all the points that lie nearest to it. With touching spheres as the atoms, it would be −0.018 meV per magnetic atom, in place of −0.019.", "In its projected form, r²SCAN sees the spin density only along the direction that is being tested, so a tilt of the spins away from that direction has no exchange field.", "The finest k-mesh has 13,122 points. The directions' energies are summed on it by tetrahedra, which have no smearing but converge more slowly with the k-mesh. The density, the spin and orbital moments and the elements' shares have a Gaussian smearing of 0.1 eV. The PAW data and the cutoff, of 561 eV, are the defaults of the DFT code.", "The remaining notes are on the crystal's structure and ground state.", "The magnetic order is undecided, since the lowest states are too close to rank with confidence.", "The ground state leaves out spin–orbit coupling, which is strong on Rh, and can change or remove the moments, and with them the order and any gap."]}, "run_times": {"this_property": ["r²SCAN single point (6 atoms, 486 k-points, spin-polarised): 29 s on 4 vCPUs (Intel Xeon).", "NumPy and SciPy, dipolar sum over the spin density: 4 s on 4 vCPUs (Intel Xeon).", "r²SCAN single point with force-theorem magnetic anisotropy, continued from the converged state, 2 runs (6 atoms, 486 k-points, spin-polarised): 4.1 min (3,888-point k-mesh for the non-self-consistent bands) and 8.3 min (13,122-point k-mesh for the non-self-consistent bands) on 4 vCPUs (Intel Xeon).", "Together these used 52 vCPU-minutes."]}}